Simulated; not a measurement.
{"formula": "HfRhIn", "space_group": "P-62m", "property": "plasma frequency and Fermi velocity", "method": {"name": "r²SCAN", "program": "The DFT code and BoltzTraP2 26.3.1", "known_error": "In our tests on 28 metals, its plasma frequencies missed the measured ones by 13% in the median and were mostly too high, most of all in the magnets Fe and FeSn, at 1.7 and 2.6 times the measured."}, "notes": ["BoltzTraP2 interpolated the bands from 132 irreducible k-points. The sums over the Fermi surface are at 300 K, without spin–orbit coupling. The plasma frequency is Drude's, unscreened. All electrons are taken to have one mean free path λ, which isn't calculated. Correlations that make electrons heavier are left out.", "These are the figures of the magnetic order that is given, and can change much with that order."], "caution": "The crystal's structure or ground state is in some doubt; see the notes after the results.", "values": {"plasma_frequency_eV": 2.02, "rms_fermi_velocity_1e5_m_per_s": 2.58, "resistivity_times_mean_free_path_1e-16_ohm_m2": 33.5, "lowest_plasma_frequency_eV": 1.79, "highest_plasma_frequency_eV": 2.43, "resistivity_times_mean_free_path_along_best_axis_1e-16_ohm_m2": 22.3, "resistivity_times_mean_free_path_along_worst_axis_1e-16_ohm_m2": 44.7, "spin_polarisation_of_current_percent": 27}, "structure": {"cell": {"a": 7.636, "c": 3.28}, "sites": [["Hf", "3f", 0.3903, 0, 0], ["Rh", "1a", 0, 0, 0], ["Rh", "2d", "1/3", "2/3", 0.5], ["In", "3g", 0.7218, 0, 0.5]], "relaxed_in": "r²SCAN", "starting_structure": "a calculated one from the Alexandria database"}, "ground_state": {"method": "r²SCAN", "program": "dft", "energy_above_hull_meV_per_atom": 46, "magnetic_order": "ferromagnetic", "kind_of_order_is_decided_in_this_method": false}, "notes_on_the_results": {"notes": ["The plasma frequency is 1.79 eV in the ab plane and 2.43 along c, with a root mean square of 2.02.", "The resistivity times λ is 44.7 × 10⁻¹⁶ Ω m² in the ab plane and 22.3 along c, with a harmonic mean of 33.5.", "The mean plasma frequency is 1.61 eV for the majority spin and 1.22 eV for the minority spin, which add in squares. In these sums the two spins have 0.24 and 0.20 states per eV and atom, with root-mean-square velocities of 2.77 and 2.32 × 10⁵ m/s. With one relaxation time, the current's spin polarisation is 27%, in favour of the majority spin.", "The remaining notes are on the crystal's structure and ground state.", "The magnetic order is undecided, since the lowest states are too close to rank with confidence. DFT often gives a metal weak moments that the real one lacks, so this one's may not be real."]}, "run_times": {"this_property": ["r²SCAN single point with band energies, 3 runs (9 atoms, 720 k-points, spin-polarised): from 23 s (bands at 132 k-points) to 70 s (bands at 320 k-points) on 16 vCPUs, summing to 2.2 min.", "BoltzTraP2, band interpolation and Boltzmann transport, 2 runs (9 atoms, 14 bands): 7 s (56 irreducible k-points) and 9 s (132 irreducible k-points) on 4 vCPUs (AMD EPYC).", "Together these used 36 vCPU-minutes."]}}